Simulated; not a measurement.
{"formula": "TiFeIrZn", "space_group": "I-4m2", "property": "magnetic ground state among collinear orders", "method": {"name": "r²SCAN", "program": "dft", "known_error": "On metals of V to Ni other than oxides and halides in our tests, it told rightly whether a magnet has a net moment or is an antiferromagnet in 82 of 96, made strong magnets' net moments 14% too large on average, and gave moments to 13 of 22 that have no magnetic order. Its competing phases and elements may have used any of our builds. Put on one zero, their energies agreed within 0.13 meV per atom in nine of ten, but about one magnetic run in fifty ended in another state."}, "notes": ["The moments are spins alone, and a site's is that within a sphere whose radius is about 0.4 of its atom's shortest bond.", "The values with spin–orbit coupling rest on a further run, with no atom moved and the spins started along c. All the others leave it out.", "r²SCAN puts the magnetic metals Cr, Fe and Co too low in energy beside many of their compounds, so one that has been made can seem unstable, most of all where that element is among its competing phases.", "Plain r²SCAN's moments in the antiferromagnetic metals that we tested were about right where the measured ones are large, but 1 to 2 μB too high where those are about 2 μB or less. Plain r²SCAN also gives moments, small or large, to many metals that have no magnetic order."], "caution": "Some of these results are doubtful; see the notes after them.", "structure": {"cell": {"a": 4.378, "c": 5.747}, "sites": [["Ti", "2a", 0, 0, 0], ["Fe", "2c", 0, 0.5, 0.25], ["Ir", "2d", 0, 0.5, 0.75], ["Zn", "2b", 0, 0, 0.5]], "relaxed_in": "r²SCAN", "starting_structure": "a calculated one from the Open Quantum Materials Database"}, "values": {"magnetic_order": "antiferromagnetic", "kind_of_order_is_decided_in_this_method": true, "net_moment_μB_per_formula_unit": 0.0, "site_moments_μB": {"Fe": [2.75, -2.75], "Ir": [0.09, -0.09]}, "with_spin_orbit": {"sizes_of_spin_moments_μB": {"Fe": 2.74}}, "without_it_on_the_same_k_points": {"sizes_of_spin_moments_μB": {"Fe": 2.75}}, "list_of_orders": [{"order": "spins opposed in half of the Fe–Fe pairs at 4.26 Å and 2/3 at 6.03 Å", "energy_meV_per_magnetic_atom": -44}, {"order": "spins opposed in 7/12 of the Fe–Fe pairs at 4.26 Å and half at 6.03 Å", "energy_meV_per_magnetic_atom": -27}, {"order": "spins opposed in 2/3 of the Fe–Fe pairs at 4.26 Å and 1/3 at 6.03 Å", "energy_meV_per_magnetic_atom": -16.3}, {"order": "the ground state's order (spins opposed in 2/3 of the Fe–Fe pairs at 4.26 Å and none at 6.03 Å)", "energy_meV_per_magnetic_atom": -16.1}, {"order": "parallel spins on Fe with Ti opposed", "energy_meV_per_magnetic_atom": 0}]}, "ground_state": {"method": "r²SCAN", "program": "dft", "energy_above_hull_meV_per_atom": 121}, "notes_on_the_results": {"notes": ["By their coarse meshes of k-points, the list's energies can be several meV off.", "The crystal's relaxation began in space group F-43m with 4 atoms in the primitive cell, and didn't keep that symmetry.", "Spins are opposed in all of the Fe–Fe pairs at 4.22 Å and in none at 4.38 Å. The spins form alternating (001) layers, 2.9 Å apart. In the usual cubic axes of the undistorted crystal, they are (100) layers.", "This is the lowest state found from eight collinear starts. The list's distances and energies, per Fe, are from rougher runs with fewer k-points, on the structure relaxed from parallel spins. With the two compared states relaxed and with the full k-points, this state lies 65 meV per Fe below the state whose large Fe spins are parallel. The order that is lowest in the list ends 10.9 meV per Fe above this one. The list leaves out further states, from −15.0 up.", "By our own fit to the orders' energies, the couplings compete. So a non-collinear order, which this search leaves out, may be lower.", "This order ends lower than in the list, after a relaxation that strains the crystal by up to 4.8%."]}}